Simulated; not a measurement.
{"formula": "ScNi2Pd", "space_group": "P4/mmm", "property": "magnetic moments under pressure", "method": {"name": "r²SCAN, from cells of slightly less and more volume with the shape and atoms relaxed, at 0 K", "program": "dft", "known_error": "In our tests of r²SCAN on three strongly magnetic metals, the net moment's fall with pressure was within 12% of the measured one in two of them, but three times too small in YFe₂, and in 29 crystals whose d ln m/d ln V was 1 or more, another meta-GGA found no magnetic order in half, and typically differed by a factor of two in the rest."}, "caution": "The crystal's structure or ground state is in some doubt; see the notes after the results.", "structure": {"cell": {"a": 3.788, "c": 3.774}, "sites": [["Sc", "1a", 0, 0, 0], ["Ni", "2e", 0, 0.5, 0.5], ["Pd", "1c", 0.5, 0.5, 0]], "relaxed_in": "r²SCAN", "starting_structure": "a calculated one from the Alexandria database"}, "values": {"log_moment_slope_with_log_volume": 1.32, "hydrostatic_bulk_modulus_GPa": 160}, "ground_state": {"method": "r²SCAN", "program": "dft", "energy_above_hull_meV_per_atom": 54, "magnetic_order": "ferromagnetic"}, "notes_on_the_results": {"notes": ["With 2% less and more volume (steps of 0.02 in ln V), and the shape and atoms relaxed, in the same magnetic order, the pressure changes by +3.35 and −3.06 GPa, which is a bulk modulus of 160 GPa. Each 1% of volume changes a by 0.33% and c by 0.34%.", "The integral of the spin density's size, which is 0.28 μB per atom, changes by −2.62% when squeezed and by +2.68% when stretched, so d ln m/d ln V is 1.32. The net moment changes by −0.004 and +0.004 μB per formula unit.", "The remaining notes are on the crystal's structure and ground state.", "DFT often gives a metal weak moments that the real one lacks, so this one's may not be real."]}, "run_times": {"this_property": ["r²SCAN relaxation in a fixed cell, 5 runs (4 atoms, 3,920 k-points, spin-polarised, 1 step): 11 to 21 s each on 16 vCPUs (Intel Xeon), summing to 75 s."]}}